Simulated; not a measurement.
{"formula": "NpSbTe", "space_group": "P4/nmm", "property": "relaxed structure and formation energy", "method": {"name": "r²SCAN+rVV10", "program": "dft", "known_error": "On compounds of Pa to Cm in our tests, with or without rVV10, it missed over 50 measured formation enthalpies by 0.07 to 0.08 eV per atom and 147 volumes by 2.2% on average."}, "notes": ["A learned potential took the relaxation's first steps, and DFT finished it. No distortion of lower symmetry was looked for, except any that an order of spins or orbitals brings, so the crystal may be unstable against one.", "The values with spin–orbit coupling rest on a further run, with no atom moved and the spins started along c. All the others leave it out. With Pa to Cm we haven't tested the coupling's effect on the formation energy, which can differ much between functionals.", "The hull is built from a list of measured and predicted phases of these elements, in the same method. Most of those were relaxed by a learned potential and then loosely by DFT, which in a few left the potential's cell as it was.", "In our tests the cohesive energies of Th to Cm missed by up to 1 eV per atom.", "Our list of phases has no other structure of this formula, so none was compared.", "A partly filled 5f shell has several states in r²SCAN, and a calculation can end in one that is up to 0.1 eV per atom above the lowest, with another gap and another ranking of the magnetic orders. In our tests, r²SCAN's volumes for metals with moments on uranium, plutonium or americium ran from 6% too small to 15% too large.", "The moments on neptunium are the spins alone, without the orbital moment, which opposes the spin and is usually as large or larger. The real moments on neptunium, and their order, may be quite different, and in many such metals they vanish.", "Neptunium has no stable isotope, so this crystal is radioactive.", "r²SCAN+rVV10 can give a metal moments that are too large, or that the real one lacks, and can choose the wrong order."], "caution": "Some of these results are doubtful; see the notes after them.", "values": {"formation_energy_eV_per_atom": -1.114, "energy_above_hull_meV_per_atom": 0, "cohesive_energy_eV_per_atom": 4.52, "band_gap_eV": 0.0, "states_at_fermi_level_per_eV_per_atom": 0.15, "unenhanced_sommerfeld_coefficient_mJ_per_K2_per_mol_of_atoms": 0.35, "density_g_per_cm3": 9.28, "volume_Å3_per_atom": 29.01, "magnetic_order": "antiferromagnetic", "kind_of_order_is_decided_in_this_method": true, "net_moment_μB_per_formula_unit": 0.0, "formation_energy_with_spin_orbit_eV_per_atom": -1.053, "band_gap_with_spin_orbit_eV": 0.0, "states_at_fermi_level_with_spin_orbit_per_eV_per_atom": 0.19, "dimensions_of_bonding": 3, "is_polar": false, "nearest_neighbours_Å": {"Sb–Sb": 3.06, "Np–Te": 3.19}, "neighbours": {"Np": "5 Te (4 at 3.19 and 1 at 3.29 Å) and 4 Sb at 3.35 Å", "Sb": "4 Sb at 3.06 Å and 4 Np at 3.35 Å", "Te": "5 Np (4 at 3.19 and 1 at 3.29 Å) [TeNp₅ square pyramid]"}, "lowest_mixture_of_other_formulas": [{"formula": "Np2Te3", "space_group": "Pnma", "share_of_atoms": 0.556, "formation_energy_eV_per_atom": -1.35, "structure_is_by_analogy": true}, {"formula": "NpSb2", "space_group": "Cmce", "share_of_atoms": 0.333, "formation_energy_eV_per_atom": -0.692, "structure_is_from": "the Materials Project"}, {"formula": "Sb", "share_of_atoms": 0.111}]}, "structure": {"origin_choice": 2, "cell": {"a": 4.325, "c": 9.305}, "sites": [["Np", "2c", 0.25, 0.25, 0.2749], ["Sb", "2a", 0.75, 0.25, 0], ["Te", "2c", 0.25, 0.25, 0.6283]], "relaxed_in": "r²SCAN+rVV10", "before_relaxation": {"source": "a calculated one from the Materials Project", "space_group": "P4/nmm", "origin_choice": 2, "cell": {"a": 4.339, "c": 9.299}, "sites": [["Np", "2c", 0.25, 0.25, 0.2729], ["Sb", "2a", 0.75, 0.25, 0], ["Te", "2c", 0.25, 0.25, 0.6289]]}}, "notes_on_the_results": {"notes": ["The states at the Fermi level are averaged over about 0.1 eV. Its bands overlap so little that this average may be what gives it most of them, so they and the Sommerfeld coefficient are only rough.", "The formation energy is relative to α-Np, rhombohedral Sb and trigonal Te.", "The relaxed crystal is itself among the listed phases, one from the Materials Project, and the Materials Project or the COD lists a sample in its space group.", "In its magnetic order, a distortion strains the crystal by up to 0.7% and shifts atoms by up to 0.04 Å, which is averaged out in the structure that is given.", "It has no gap, as the valence and conduction bands overlap, by at least 0.14 eV. DFT can miss strong correlation in the 5f bands of neptunium, so the real states at the Fermi level may be quite different.", "With spin–orbit coupling it has no gap, as the valence and conduction bands overlap by at least 0.11 eV. Without it there is none, as they overlap by at least 0.14 eV. The two overlaps come from different k-points, so a change in them needn't all be the coupling's.", "Its bands, in r²SCAN+rVV10, touch or overlap only slightly, and that functional can close a real gap."]}, "run_times": {"relaxation_and_ground_state": ["r²SCAN+rVV10 single point, 7 runs (6 atoms, spin-polarised): from 22 s (64 k-points) to 60 s (512 k-points) on 4 vCPUs (AMD EPYC), summing to 4.5 min.", "r²SCAN+rVV10 single point, 6 runs (12 atoms, spin-polarised): from 16 s (196 k-points, light settings) to 89 s (252 k-points) on 16 vCPUs (AMD EPYC), summing to 4.2 min.", "r²SCAN+rVV10 relaxation, 4 runs (spin-polarised): from 41 s (6 atoms, 512 k-points, 4 steps) to 8.3 min (12 atoms, 252 k-points, 10 steps) on 16 vCPUs (AMD EPYC), summing to 12 min.", "r²SCAN+rVV10 single point with band energies, 3 runs (12 atoms, 252 k-points, spin-polarised): from 91 s (bands at 30 k-points) to 1.9 min (bands at 210 k-points) on 16 vCPUs (AMD EPYC), summing to 5.2 min.", "r²SCAN+rVV10 single point with density of states (12 atoms, 72 k-points, 576-point k-mesh for the density of states, spin-polarised): 56 s on 16 vCPUs (AMD EPYC).", "r²SCAN+rVV10+SOC single point with density of states (12 atoms, 72 k-points, 576-point k-mesh for the density of states): 12 min on 16 vCPUs (AMD EPYC).", "r²SCAN+rVV10+SOC single point with band energies (12 atoms, 72 k-points, bands at 16 k-points): 7.0 min on 16 vCPUs (AMD EPYC).", "Together these used 11 vCPU-hours."]}}